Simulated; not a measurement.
{"material": "amorphous Si₅₄Al₄₆ oxynitride with 49% N", "family": "silicate glasses and oxynitrides", "design": {"base": "Al", "second": "Si", "second_percent": 54, "third": null, "third_percent": 0, "fourth": null, "fourth_percent": 0, "nitrogen": 49}, "nominal_atomic_percent": {"Al": 19.0, "N": 28.77, "O": 29.94, "Si": 22.3}, "method": "One cell of this glass, which learned potentials quenched from the melt and DFT then relaxed. One cell's values scatter about the glass's. Springs kept the hot anions from pairing. So fast a quench leaves more disorder than a real glass has, and the composition may really crystallise or unmix. VASP then calculated the cells in r²SCAN+rVV10 at one k-point, without spin. A cell counts as relaxed if no force is over 0.15 eV/Å. A learned potential proposes how the ions follow a strain or a field, and directions in which it slides are pinned. That can leave one cell's modulus a fifth too high. The moduli are Voigt's averages, an upper bound. Neighbours are counted within 1.32 times the cation's usual distance to its three nearest anions, and their means are over the cations. The mean bond length averages each kind of bond's median. The formation energy is from the elements' crystals and molecules, whose runs had their own cutoff and k-meshes, with no correction. The electrons' responses are plain r²SCAN's. The spectrum is of independent electrons on a finer mesh, with the empty bands raised by HSE06's shift. Tauc's line is fitted where α is 30,000 to 200,000 per cm, and no gap is given where it ends well below the cells' lowest transitions. The index is at 633 nm, from ε∞ in a finite field, with that spectrum's dispersion.", "check_against_measurements": {"summary": "Against measurements on dense films and bulk glasses of oxides and oxynitrides, this method's mean error, and its root-mean-square error in a change, were: density 1% low and 5% (45 cases); Young's modulus 18% low and 21% (29 cases); index 1% high and 3% (34 cases); dielectric constant κ 3% low and 37% (76 cases); Tauc gap 13% low and 23% (31 cases, and 1 with no value). Over amorphous materials of all sorts, they were 1% high and 2% for 50 bond lengths, and 1% high and 13% for 53 coordination numbers. No formation energy or thermal conductivity was compared.", "properties": {"density": {"bar": "met", "least_change_taken_as_resolved": "12%"}, "Young's modulus": {"bar": "missed, with an error in a change of 21% (23% among films), against a bar of 11% and 64% for predicting no change", "least_change_taken_as_resolved": "26%"}, "refractive index": {"bar": "missed, with an error in a change of 4.1% among films, against a bar of 3.5% and 19% for predicting no change", "least_change_taken_as_resolved": "7%"}, "dielectric constant κ": {"bar": "missed, with an error in a change of 37% (45% among films), against a bar of 15% and 90% for predicting no change", "least_change_taken_as_resolved": "57%"}, "Tauc gap": {"bar": "missed, with an error in a change of 23%, against a bar of 9% and 39% for predicting no change", "least_change_taken_as_resolved": "26%"}, "mean bond length": {"bar": "missed, with an error in a change of 2.7% among films, against a bar of 2% and 22% for predicting no change", "least_change_taken_as_resolved": "4%"}, "mean coordination number": {"bar": "missed, with an error in a change of 13% (15% among films), against a bar of 10% and 69% for predicting no change", "least_change_taken_as_resolved": "17%"}}}, "atoms_in_the_cell": {"Al": 20, "N": 30, "O": 31, "Si": 23}, "density_g_per_cm3": 3.025, "youngs_modulus_gpa": 179.383, "mean_coordination": 4.233, "mean_bond_length_angstrom": 1.778, "formation_energy_ev_per_atom": -2.045, "bulk_modulus_gpa": 120.87, "shear_modulus_gpa": 71.601, "failures": [], "structure_from_the_learned_potential": {"cubic_cell_side_angstrom": 10.499, "positions_angstrom": {"Al": [[5.204, 7.0, 2.389], [2.339, 5.412, 8.559], [6.107, 3.223, 4.949], [3.398, 6.884, 0.423], [3.342, 4.183, 5.009], [8.654, 10.375, 0.942], [9.732, 9.422, 8.752], [4.2, 9.867, 0.931], [2.609, 1.363, 10.233], [5.622, 6.365, 5.418], [6.738, 4.381, 2.692], [5.902, 2.029, 1.599], [1.138, 9.048, 1.482], [10.309, 4.291, 3.711], [8.703, 6.888, 8.314], [9.662, 1.657, 8.827], [9.871, 0.486, 5.746], [6.357, 8.275, 10.343], [8.923, 3.74, 7.165], [4.813, 6.942, 8.131]], "N": [[4.571, 7.71, 6.429], [6.587, 2.391, 3.388], [2.892, 3.805, 7.889], [2.336, 0.675, 3.752], [3.72, 10.281, 7.292], [0.944, 5.204, 9.642], [1.943, 8.341, 3.01], [1.884, 6.658, 7.169], [8.557, 1.513, 1.873], [2.559, 8.798, 5.445], [1.554, 7.275, 0.869], [9.406, 5.859, 0.453], [1.806, 1.359, 8.615], [1.22, 0.989, 6.206], [6.383, 0.395, 8.054], [9.749, 2.942, 10.15], [2.84, 2.569, 1.169], [7.387, 9.057, 5.915], [3.745, 6.246, 9.338], [9.846, 9.235, 1.767], [8.861, 5.074, 8.383], [9.687, 7.598, 6.741], [10.333, 7.678, 9.15], [7.448, 6.386, 5.836], [9.2, 0.159, 7.424], [7.64, 10.025, 3.4], [4.756, 8.136, 0.997], [2.362, 10.441, 1.03], [10.449, 9.788, 4.47], [3.491, 5.827, 2.051]], "O": [[7.064, 6.667, 9.946], [7.143, 9.608, 0.515], [7.452, 3.732, 5.978], [8.836, 7.733, 4.01], [8.648, 1.462, 4.919], [4.623, 0.748, 2.017], [4.248, 0.275, 9.85], [7.969, 8.66, 8.504], [5.19, 5.379, 7.186], [9.621, 0.199, 9.946], [5.48, 2.978, 8.41], [1.116, 9.297, 7.868], [8.312, 4.747, 3.601], [5.136, 10.045, 4.887], [2.104, 3.13, 5.706], [6.675, 6.098, 1.891], [5.204, 3.738, 1.67], [5.332, 8.58, 8.853], [7.696, 4.077, 1.094], [9.717, 4.642, 5.588], [3.441, 5.929, 5.036], [0.998, 5.653, 3.427], [5.793, 7.745, 3.933], [4.642, 3.249, 5.931], [3.301, 3.461, 3.473], [10.175, 3.802, 2.064], [0.351, 2.615, 4.087], [0.007, 2.901, 7.56], [5.754, 4.894, 4.229], [6.482, 1.823, 10.449], [8.06, 2.413, 8.222]], "Si": [[9.153, 2.973, 1.211], [7.937, 1.283, 3.467], [9.869, 4.567, 9.665], [4.918, 10.159, 8.495], [8.184, 5.023, 5.187], [1.88, 6.68, 2.57], [3.596, 3.976, 1.965], [0.335, 6.603, 10.394], [1.652, 2.644, 7.369], [4.538, 3.876, 7.499], [1.622, 9.498, 4.186], [7.765, 5.737, 0.646], [4.109, 9.322, 5.929], [9.278, 9.176, 3.345], [8.485, 7.715, 5.615], [2.913, 1.143, 2.205], [2.918, 7.177, 5.969], [6.641, 1.943, 8.859], [1.548, 1.847, 4.74], [6.512, 9.25, 4.436], [7.65, 9.908, 7.388], [0.622, 7.675, 7.573], [2.013, 0.111, 7.456]]}}, "structure_relaxed_by_dft": {"cubic_cell_side_angstrom": 10.488, "positions_angstrom": {"Al": [[5.205, 7.0, 2.378], [2.336, 5.397, 8.54], [6.105, 3.188, 4.94], [3.403, 6.874, 0.411], [3.355, 4.166, 4.998], [8.666, 10.364, 0.945], [9.735, 9.417, 8.746], [4.188, 9.851, 0.926], [2.599, 1.362, 10.216], [5.586, 6.338, 5.404], [6.729, 4.363, 2.681], [5.879, 2.024, 1.595], [1.133, 9.042, 1.478], [10.298, 4.301, 3.718], [8.673, 6.884, 8.35], [9.663, 1.655, 8.814], [9.854, 0.502, 5.743], [6.376, 8.288, 10.303], [8.905, 3.74, 7.167], [4.812, 6.933, 8.111]], "N": [[4.564, 7.703, 6.414], [6.585, 2.383, 3.364], [2.883, 3.784, 7.875], [2.328, 0.687, 3.75], [3.718, 10.282, 7.275], [0.945, 5.205, 9.628], [1.943, 8.339, 3.012], [1.87, 6.635, 7.148], [8.611, 1.501, 1.892], [2.553, 8.791, 5.44], [1.566, 7.272, 0.866], [9.408, 5.859, 0.47], [1.79, 1.353, 8.603], [1.224, 1.004, 6.197], [6.377, 0.412, 8.043], [9.758, 2.934, 10.142], [2.838, 2.573, 1.155], [7.366, 9.045, 5.92], [3.741, 6.23, 9.317], [9.83, 9.193, 1.769], [8.834, 5.067, 8.395], [9.651, 7.585, 6.751], [10.326, 7.679, 9.149], [7.411, 6.368, 5.827], [9.198, 0.169, 7.427], [7.635, 10.01, 3.395], [4.763, 8.124, 0.975], [2.349, 10.432, 1.027], [10.434, 9.784, 4.47], [3.49, 5.819, 2.043]], "O": [[7.091, 6.67, 9.928], [7.143, 9.615, 0.52], [7.439, 3.714, 5.977], [8.818, 7.719, 4.021], [8.605, 1.45, 4.935], [4.61, 0.746, 2.016], [4.232, 0.28, 9.835], [7.957, 8.665, 8.517], [5.162, 5.37, 7.163], [9.631, 0.205, 9.944], [5.475, 2.989, 8.424], [1.111, 9.282, 7.849], [8.298, 4.729, 3.594], [5.129, 10.047, 4.874], [2.09, 3.148, 5.685], [6.668, 6.084, 1.886], [5.202, 3.738, 1.655], [5.329, 8.576, 8.822], [7.705, 4.065, 1.095], [9.696, 4.649, 5.586], [3.461, 5.916, 5.03], [1.006, 5.662, 3.44], [5.785, 7.739, 3.925], [4.639, 3.216, 5.927], [3.304, 3.441, 3.463], [10.187, 3.821, 2.065], [0.313, 2.61, 4.096], [10.484, 2.904, 7.548], [5.745, 4.863, 4.224], [6.495, 1.82, 10.453], [8.06, 2.416, 8.224]], "Si": [[9.182, 2.961, 1.221], [7.936, 1.277, 3.459], [9.862, 4.559, 9.661], [4.91, 10.163, 8.477], [8.155, 5.016, 5.18], [1.888, 6.682, 2.566], [3.591, 3.97, 1.952], [0.34, 6.601, 10.389], [1.64, 2.632, 7.349], [4.527, 3.86, 7.493], [1.616, 9.497, 4.184], [7.767, 5.724, 0.653], [4.103, 9.319, 5.915], [9.269, 9.156, 3.346], [8.45, 7.693, 5.624], [2.903, 1.152, 2.201], [2.914, 7.168, 5.96], [6.641, 1.949, 8.86], [1.539, 1.862, 4.724], [6.506, 9.244, 4.431], [7.647, 9.907, 7.384], [0.609, 7.654, 7.559], [2.01, 0.11, 7.441]]}}, "run_times": ["melt and quench on the learned potential PET-MAD-S 1.6 (with VASP's single points, to correct its pressure), 6 runs (97 to 104 atoms): 8,206 to 9,692 s each on 4 vCPUs (AMD EPYC).", "r²SCAN+rVV10 relaxation in VASP, 6 runs (97 to 104 atoms): 174 to 336 s each on 16 vCPUs (AMD EPYC, Intel Xeon).", "r²SCAN response to a field in VASP, 4 runs (97 to 104 atoms): 716 to 1,179 s each on 16 vCPUs (AMD EPYC).", "r²SCAN+rVV10 force constants in VASP, 4 runs (97 to 104 atoms): 607 to 1,622 s each on 16 vCPUs (AMD EPYC).", "r²SCAN+rVV10 elastic constants in VASP, 6 runs (97 to 104 atoms): 460 to 1,070 s each on 16 vCPUs (AMD EPYC, Intel Xeon).", "HSE06 levels in VASP, 4 runs (97 to 104 atoms): 107 to 143 s each on 16 vCPUs (AMD EPYC, Intel Xeon).", "r²SCAN optical spectrum in VASP, 4 runs (97 to 104 atoms): 403 to 998 s each on 16 vCPUs (AMD EPYC)."]}